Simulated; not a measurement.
{"formula": "Cs2RbMn2F7", "space_group": "I4/mmm", "property": "lattice thermal conductivity", "of": {"temperature_K": 300}, "method": {"name": "the phonons' Boltzmann equation with three-phonon, four-phonon and isotope scattering but none by spins, and wave-like tunnelling between branches, on forces from r²SCAN+U", "program": "The DFT code, phono3py 4.13 and FourPhonon 1.3, with our own scripts for the force constants", "known_error": "In our test of r²SCAN near 300 K on 7 crystals with such strongly damped phonons, it was typically a factor of 1.4 from the measured value, and mostly too low. None of those was a metal or a magnet, or held hydrogen."}, "notes": ["The crystal is taken as perfectly ordered, and any mixing of its elements on one kind of site, as in a solid solution, would usually lower the conductivity, and greatly if their masses differ widely.", "The conductivity is a mean over directions, for the perfect lattice as it is at 0 K, whether or not that survives to this temperature.", "The force constants were fitted to the forces in 40 randomly displaced supercells, with Born charges found by perturbation theory with PBEsol+U, on the crystal as relaxed in that, with a U of 3.9 eV on Mn.", "The strongest bonds set the cubic forces' share, which says little of a loosely held atom.", "The carriers' medians are weighted by the heat that each mode carries, and that of the free path needn't be the product of the other two. These medians follow whichever modes still carry the heat, so more scattering can raise them.", "The carriers' speed along a direction is only its part that way, and the figures that name no direction are of the mean.", "Branches are counted from the lowest at each wavevector.", "The phonons' mesh has 726 wavevectors, and a listed mode's share of the heat is that of all its equivalent wavevectors together. The modes nearest Γ also stand for the longer waves that the mesh misses, so their shares, and those of the lowest frequencies, depend on the mesh.", "Tunnelling between branches is in the conductivity, and is left out of the shares of the heat and of the medians.", "An element's sites are numbered in the order in which the structure lists them.", "The heat capacity and the diffusivity too are the vibrations' alone.", "Wavevectors q are in the reciprocal axes of the conventional cell.", "The remaining notes are on the crystal's structure and ground state.", "In our tests on five chlorides and bromides, the gap in r²SCAN with a U was up to 1.5 eV too narrow. We have tested no fluoride, whose gap may be several eV too narrow.", "r²SCAN+U can choose the wrong magnetic order, or give one to a crystal that really has none."], "caution": "Some of these results are doubtful; see the notes after them.", "structure": {"cell": {"a": 4.298, "c": 23.181}, "sites": [["Cs", "4e", 0, 0, 0.1849], ["Rb", "2a", 0, 0, 0], ["Mn", "4e", 0, 0, 0.4089], ["F", "2b", 0, 0, 0.5], ["F", "4e", 0, 0, 0.3181], ["F", "8g", 0, 0.5, 0.0899]], "relaxed_in": "r²SCAN+U (U = 1.7 eV on Mn)", "starting_structure": "a calculated one from the Alexandria database"}, "values": {"conductivity_W_per_m_K": 1.6, "conductivity_by_axis_W_per_m_K": {"a": 1.9, "b": 1.9, "c": 0.93}, "isotopically_pure_conductivity_W_per_m_K": 1.6, "conductivity_in_100_nm_grains_W_per_m_K": 1.3, "conductivity_by_axis_within_one_100_nm_grain_W_per_m_K": {"a": 1.6, "b": 1.6, "c": 0.69}, "frequency_below_which_heat_is_carried_in_100_nm_grains_cm-1": {"50%": 51, "90%": 242}, "percent_of_heat_by_the_lowest_three_branches_in_100_nm_grains": 54, "lattice_thermal_diffusivity_mm2_per_s": 0.74, "isochoric_heat_capacity_MJ_per_m3_K": 2.15, "heat_carriers": {"median_free_path_nm": 11, "median_speed_km_per_s": 2.0, "median_lifetime_ps": 5.7, "percent_of_heat_capacity_that_carries_half_the_heat": 0.96}, "heat_carriers_along_the_best_direction": {"median_speed_km_per_s": 1.6, "median_lifetime_ps": 4.9, "percent_of_heat_capacity_that_carries_half_the_heat": 0.89}, "heat_carriers_along_the_worst_direction": {"median_speed_km_per_s": 1.6, "median_lifetime_ps": 20, "percent_of_heat_capacity_that_carries_half_the_heat": 0.07}, "frequency_below_which_heat_is_carried_cm-1": {"50%": 41, "90%": 221}, "percent_of_heat_by_frequency_cm-1": {"0 to 50": 59, "50 to 100": 15, "100 to 150": 7, "150 to 200": 6, "200 to 250": 5, "250 to 300": 3, "over 300": 4}, "percent_of_heat_by_branch": {"1": 25, "2": 19, "3": 19, "4": 3, "5": 5, "6": 1, "7 to 36": 28}, "modes_that_carry_the_most_heat": [{"branch": 3, "at": "q = (1/11, 0, 1/3)", "equivalent_wavevectors": 8, "frequency_cm-1": 32, "speed_km_per_s": 3.6, "lifetime_ps": 16, "percent_of_heat": 5.5}, {"branch": 3, "at": "q = (1/11, 0, 0)", "equivalent_wavevectors": 4, "frequency_cm-1": 30, "speed_km_per_s": 3.9, "lifetime_ps": 16, "percent_of_heat": 4.1}, {"branch": 1, "at": "q = (1/11, 0, 0)", "equivalent_wavevectors": 4, "frequency_cm-1": 13, "speed_km_per_s": 2.0, "lifetime_ps": 51, "percent_of_heat": 3.6}, {"branch": 2, "at": "q = (1/11, 0, 1/3)", "equivalent_wavevectors": 8, "frequency_cm-1": 19, "speed_km_per_s": 2.2, "lifetime_ps": 22, "percent_of_heat": 3.0}, {"branch": 1, "at": "q = (1/11, 0, 1/3)", "equivalent_wavevectors": 8, "frequency_cm-1": 18, "speed_km_per_s": 2.2, "lifetime_ps": 20, "percent_of_heat": 2.7}, {"branch": 3, "at": "q = (1/11, 1/11, 1/3)", "equivalent_wavevectors": 8, "frequency_cm-1": 43, "speed_km_per_s": 3.4, "lifetime_ps": 7.9, "percent_of_heat": 2.1}, {"branch": 3, "at": "q = (0, 0, 1/3)", "equivalent_wavevectors": 2, "frequency_cm-1": 18, "speed_km_per_s": 3.8, "lifetime_ps": 30, "percent_of_heat": 2.1}, {"branch": 1, "at": "q = (0, 0, 1/3)", "equivalent_wavevectors": 2, "frequency_cm-1": 8, "speed_km_per_s": 1.6, "lifetime_ps": 160, "percent_of_heat": 2.0}], "heat_capacity_weighted_anharmonic_linewidth_percent_of_frequency": 5.7, "cubic_forces_at_classical_thermal_displacements_percent_of_harmonic": 26, "four_phonon_percent_of_heat_carrying_phonons_scattering": 12, "tunnelling_percent_of_conductivity": 18}, "ground_state": {"method": "r²SCAN+U", "program": "dft", "energy_above_hull_meV_per_atom": 1, "magnetic_order": "antiferromagnetic"}, "notes_on_the_results": {"notes": ["The forces are those of the antiferromagnetic state that was calculated, at 0 K. Its spins then have less symmetry than the crystal, so the fit averages the force constants over their domains, and misses the harmonic forces by 0.6%. Heat that the spins carry is left out, and so is their scattering of phonons. That scattering would lower the lattice's part, above all where the spins are disordered. In our test at 300 K, MnF₂, MnO and MnTe, and NiO and Fe₂O₃ with a U, came out at 0.7 to 1.4 times their measured conductivities, but Cr₂O₃ at 3.4 times.", "The conductivity would be 12% higher without four-phonon scattering, and 1% lower in the relaxation-time approximation.", "Our own correction for the longest sound waves, which phono3py's mesh samples poorly, gives 10% of the conductivity.", "The grains' walls are taken to scatter every phonon. The conductivity in grains includes 0.28 W/(m K) of tunnelling, which was calculated again with the walls' scattering added to the modes' widths. The values by axis within one grain include tunnelling.", "Tunnelling isn't calculated again for the mean values without four-phonon scattering and with one isotope of each element, but is held at 0.28 W/(m K).", "By the fitted force constants, the lowest optical mode at Γ is 43 cm⁻¹, moving the atoms mostly perpendicular to c, with 73% of its kinetic energy on Cs, 16% on F and 11% on Mn; and the lowest mode of the waves that double the cell, at the zone-boundary point q = (0, 0, 1), is 18 cm⁻¹, moving the atoms mostly perpendicular to c, with 38% of its kinetic energy on Cs, 24% on F (14% on F3), 20% on Mn and 18% on Rb. Under 40 cm⁻¹ the fit can be off by tens of cm⁻¹, and can hide a weak instability. A mode can be low because its atoms are heavy, so these shares needn't show which atom is held most loosely.", "At 300 K its phonons are strongly damped. Heat then also shifts their frequencies, which is left out, and can change the value by a third or more.", "A separate calculation of its harmonic spectrum, by frozen waves, found no imaginary mode at its own wavevectors."]}, "run_times": {"this_property": ["Drawing of randomly displaced supercells: 2 s on 4 vCPUs (AMD EPYC).", "r²SCAN+U single point, 44 runs (spin-polarised): from 14 s (72 atoms, 2 k-points) to 2.4 min (120 atoms, 6 k-points) on 16 vCPUs, summing to 28 min.", "PBEsol+U single point (24 atoms, 20 k-points, spin-polarised): 46 s on 4 vCPUs (Intel Xeon).", "PBEsol+U single point (24 atoms, 100 k-points, spin-polarised): 20 s on 16 vCPUs (Intel Xeon).", "PBEsol+U relaxation (24 atoms, 20 k-points, spin-polarised, 5 steps): 8 s on 16 vCPUs (Intel Xeon).", "PBEsol+U single point with band energies, 2 runs (24 atoms, 100 k-points, spin-polarised): 20 s (bands at 75 k-points) and 21 s (bands at 28 k-points) on 16 vCPUs.", "PBEsol+U DFPT permittivity and Born charges with their ground state (24 atoms, 20 k-points, further k-points of its own for the field's response, spin-polarised): 33 s on 16 vCPUs (Intel Xeon).", "phono3py and FourPhonon, phonon Boltzmann transport with three-phonon scattering and randomly sampled four-phonon processes, after a fit of force constants to given forces (12 atoms, 726 three-phonon q-points): 3.9 min on 16 vCPUs (AMD EPYC).", "Together these used 9.0 vCPU-hours."]}}